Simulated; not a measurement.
{"formula": "SrPd3Rh4O12", "space_group": "Im-3", "property": "Bader charges", "method": {"name": "r²SCAN, with Bader's analysis of the density", "program": "our DFT code", "known_error": "In our tests on over 100 crystals, our DFT code's and VASP's mean charges of an element differed by 0.01 e in the median, and by about 0.3 e at most, in perchlorates, where our DFT code's match a calculation with all the electrons."}, "notes": ["A Bader charge is not an oxidation state: in a salt it's usually smaller, and in an alloy it also counts how the atoms share the space.", "Our own script averages the atoms' charges, and gives any maximum of the density on a bond between two like atoms of a non-metal or metalloid to those atoms.", "Electrons between the atoms, as in an electride, count as an atom's unless the density has a maximum there.", "The remaining notes are on the crystal's structure and ground state.", "Without a U, r²SCAN can turn an insulating oxide or halide with moments into a metal.", "r²SCAN can give a metal moments that are too large, or that the real one lacks, and can choose the wrong order."], "values": {"mean_charges_e": {"Sr": 1.62, "Pd": 1.13, "Rh": 1.56, "O": -0.94}, "mean_basin_volumes_Å3": {"Sr": 14.1, "Pd": 13.3, "Rh": 10.9, "O": 9.8}}, "structure": {"cell": {"a": 7.553}, "sites": [["Sr", "2a", 0, 0, 0], ["Pd", "6b", 0, 0.5, 0.5], ["Rh", "8c", 0.25, 0.25, 0.25], ["O", "24g", 0, 0.1776, 0.3059]], "relaxed_in": "r²SCAN", "starting_structure": "a calculated one from the Alexandria database"}, "ground_state": {"method": "r²SCAN", "program": "our DFT code", "energy_above_hull_meV_per_atom": 50, "magnetic_order": "ferromagnetic"}, "run_times": {"this_property": ["Our DFT code, r²SCAN single point with Bader charges (20 atoms, 8×8×8 k-mesh, spin-polarised): 27 s on 16 vCPUs (Intel Xeon)."]}}